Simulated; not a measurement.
{"formula": "Ba3Ni2Sn7", "space_group": "Cmmm", "property": "Bader charges", "method": {"name": "r²SCAN, with Bader's analysis of the density", "program": "our DFT code", "known_error": "In our tests on over 100 crystals, our DFT code's and VASP's mean charges of an element differed by 0.01 e in the median, and by about 0.3 e at most, in perchlorates, where our DFT code's match a calculation with all the electrons."}, "notes": ["Sites are numbered by element in the order of the structure's list, and are given only where an element's atoms differ by 0.05 e or more.", "A Bader charge is not an oxidation state: in a salt it's usually smaller, and in an alloy it also counts how the atoms share the space.", "Our own script averages the atoms' charges, and gives any maximum of the density on a bond between two like atoms of a non-metal or metalloid to those atoms.", "Electrons between the atoms, as in an electride, count as an atom's unless the density has a maximum there.", "The values leave out spin–orbit coupling."], "structure": {"cell": {"a": 4.729, "b": 28.673, "c": 4.883}, "sites": [["Ba", "2a", 0, 0, 0], ["Ba", "4j", 0, 0.3164, 0.5], ["Ni", "4i", 0, 0.1278, 0], ["Sn", "2c", 0.5, 0, 0.5], ["Sn", "4i", 0, 0.2185, 0], ["Sn", "4i", 0, 0.4092, 0], ["Sn", "4j", 0, 0.0889, 0.5]], "relaxed_in": "r²SCAN", "starting_structure": "a calculated one from the Alexandria database"}, "values": {"mean_charges_e": {"Ba": 1.17, "Ni": -0.49, "Sn": -0.36}, "charges_of_unlike_sites_e": {"Ba1": 1.08, "Ba2": 1.21, "Sn1": -0.31, "Sn2": -0.65, "Sn3": -0.22, "Sn4": -0.23}, "mean_basin_volumes_Å3": {"Ba": 26.5, "Ni": 18.1, "Sn": 30.8}}, "ground_state": {"method": "r²SCAN", "program": "our DFT code", "energy_above_hull_meV_per_atom": 108, "magnetic_order": "none"}, "run_times": {"this_property": ["Our DFT code, r²SCAN single point with Bader charges (12 atoms, 384 k-points): 31 s on 16 vCPUs (Intel Xeon)."]}}